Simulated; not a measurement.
{"step": "Mo(N(CH3)2)4* → Mo(CH3NCH2)(N(CH3)2)3* + H*", "covered_by": "B*, 42 in the cell, or 24.0 a nm²", "face": "Mo(110)", "about": "Part of a network of reactions for the thermal atomic layer deposition of Mo on itself. The slab was cut from the crystal at rev-vdW-DF2's lattice (a = 3.149 Å), and is 6.7 Å thick, with its lowest 50% of atoms held. In rev-vdW-DF2's tests of this slab with Cl, CO and an adatom, a finer k-mesh than the energies' moved an energy of adsorption by up to 0.03 eV (1.5%), a wider cell (where the site was the same) by 0.02 eV (0.8%), and more held layers by 0.02 eV (0.9%), where the percentages are of those energies' mean size. ", "method": "Plane-wave PAW DFT in our DFT code. rev-vdW-DF2 made the structures and vibrations, from starts that learned potentials proposed, and r²SCAN+rVV10, optB88-vdW and RPBE are single points on those structures. optB88-vdW is close kin to rev-vdW-DF2, so their agreement shows little. RPBE has no dispersion, so it binds large fragments too weakly, to the slab and to each other. A star marks what is adsorbed. Energies are electronic, with no zero-point energy unless they say so. PET-MAD ran with D3 dispersion. The slab is Mo100, with its lowest 50 atoms held, in a cell of 1.75 nm² by 27.5 Å, with a dipole correction. Its k-mesh is 2×2 shifted for structures and 3×3 for energies, which are extrapolated from a Gaussian smearing of 0.2 eV. Each energy had a search for lower electronic states. rev-vdW-DF2's also tested for a magnet, and the other methods have spin only where it found one. In a bond or a structure the slab's atoms are marked (s) and the layer's (l), and z is from the slab's highest atom under the layer alone. Atoms count as bonded within 1.22 times the sum of their covalent radii plus 0.1 Å, and hollows of different stacking aren't told apart. Wavenumbers are with the slab held still, so by the reduced mass the stretch of a bond to one of its atoms is too low, by up to about half where that atom is much the lighter. The layer is held still too, so the stretch of a heavy atom's bond to one of its light atoms can be several times too low. The layer serves as the surface. Its atoms stay near their places in the lowest arrangement found in which all touch the slab, and none of the slab's moves by over about 1.8 Å. Each energy is taken against that layer alone. Whatever the equation names is added to the whole layer. Whether such a layer would form, or last at a process's temperature, isn't tested here. Each reactant and product is at its lowest found, in a cell of its own with the whole layer.", "the_layer_alone_in_rev-vdW-DF2": {"copies_by_their_bonds": {"B to 3 Mo": 34, "B to 4 Mo": 5, "B to 1 Mo": 3}, "contacts_of_bonding_length_between_copies": {"B–B": 69}}, "search": "The learned potential PET-MAD began 18 scans and 40 guesses with the bonds half made, and refined the lowest. DFT tried 3 of its lowest paths, and a lower one may exist. Moves between sites are taken to be faster than the step.", "known_errors": ["Against 15 barriers of small molecules on Ru, Rh, Ir and NiAl, derived from measurements (three are those of functionals that match molecular beams, one of them RPBE), the mean absolute error was 0.41 eV (46% of the mean size) in rev-vdW-DF2, 0.50 (55%) in r²SCAN+rVV10, 0.35 (39%) in optB88-vdW and 0.16 (18%) in RPBE. On average rev-vdW-DF2 put the 7 from the gas 0.56 eV (77%) too low, the 5 splittings on the surface 0.29 eV (31%) too low and the 3 recombinations 0.28 eV (22%) too high. In rev-vdW-DF2, 29 differences between them of over 0.2 eV (0.87 on average) were 58% off, and 86% had the right sign. So rev-vdW-DF2 missed our pass mark (0.2 eV and 25%, with differences under 50% off and 85% right in sign). RPBE met it. Trends between faces are barely tested. No measured case had a halogen, a precursor or a large ligand, or was on Mo or a silicide.", "In all 26 whole reactions that were checked against tabulated enthalpies (of metal halides, carbonyls and RuO₄), all four methods put the way from the gaseous precursor to the film too far uphill, by a mean 1.6 to 1.9 eV a molecule (47% to 57% of the mean size). Their spread doesn't show this error, and how it's shared among the steps is unknown.", "That check is of clean faces. Among spectators only two values were checked, water's binding among O on Ru and CO's barrier to burning among O on Rh (with 0.44 of a layer, against the measured 0.5), and the mean absolute error was 0.18 eV (20% of the mean size) in rev-vdW-DF2, 0.33 (37%) in r²SCAN+rVV10, 0.18 (21%) in optB88-vdW and 0.27 (30%) in RPBE. These are too few for a pass.", "A lower arrangement may exist. A fragment that is no step's reactant has seldom had such a start.", "Of 161 random states and tops on covered faces, a search twice as long from another seed found one lower by over 0.1 eV for 29 (18%), by 1.12 eV at most, and only a higher one for 25. It found one for 1 of the 2 that had none.", "In 14 random cases with no spin in the narrower cells, VASP's r²SCAN+rVV10 gave the saddles' heights over their two ends within 0.008 eV of this program's on average (1.0% of their mean size), and 0.04 eV at worst."], "outcome": "The top is a saddle that was converged on DFT's forces, with a negative curvature along its mode. DFT relaxations from its two sides gave the structures before and after it. Those could stop at 0.05 eV/Å, so either may be a shelf and no true minimum.", "top_above_the_reactants_eV": {"covered": {"rev-vdW-DF2": 0.87, "r²SCAN+rVV10": 0.94, "optB88-vdW": 0.97, "RPBE": 0.94, "range": "0.10 eV, 11% of their mean size (0.10 eV without RPBE)"}}, "top_above_the_free_molecule_eV": {"covered": {"rev-vdW-DF2": -3.49, "r²SCAN+rVV10": -3.48, "optB88-vdW": -3.31, "RPBE": -0.04, "range": "3.45 eV, 134% of their mean size (0.18 eV without RPBE)", "signs": "agree"}, "clean": {"rev-vdW-DF2": -3.62, "r²SCAN+rVV10": -3.97, "optB88-vdW": -3.53, "RPBE": -0.26}}, "top_above_the_products_eV": {"covered": {"rev-vdW-DF2": 1.89, "r²SCAN+rVV10": 1.91, "optB88-vdW": 2.1, "RPBE": 2.05, "range": "0.21 eV, 11% of their mean size (0.21 eV without RPBE)"}, "clean": {"rev-vdW-DF2": 1.6, "r²SCAN+rVV10": 1.73, "optB88-vdW": 1.53, "RPBE": 1.33}}, "reaction_energy_eV": {"covered": {"rev-vdW-DF2": -1.02, "r²SCAN+rVV10": -0.97, "optB88-vdW": -1.13, "RPBE": -1.11, "range": "0.16 eV, 15% of their mean size (0.16 eV without RPBE)", "signs": "agree"}}, "rise_of_the_top_from_the_clean_face_eV": {"rev-vdW-DF2": 0.13, "r²SCAN+rVV10": 0.48, "optB88-vdW": 0.22, "RPBE": 0.23, "range": "0.35 eV, 132% of their mean size (0.35 eV without RPBE)", "signs": "agree"}, "rates": {"about": "By transition-state theory, at kT/h over the highest in free energy of the top and the two sides, with no tunnelling, diffusion or count of equivalent paths. Where two fragments meet, a constant is per site, and is to be multiplied by both coverages. The adsorbate's atoms vibrate harmonically on a rigid slab, with imaginary modes and those under 50 cm⁻¹ raised to that, which understates the entropy of what is loosely bound. They leave out the layer's own vibrations and the entropy of its arrangements.", "°C": [200, 300, 400], "forward": {"rev-vdW-DF2_zero_point_change_to_the_top_eV": -0.17, "rev-vdW-DF2_prefactor_over_the_top_at_300_°C_per_s": "7.6e+12", "log10_rate_constant_per_s": {"rev-vdW-DF2": [5.3, 6.7, 7.7], "r²SCAN+rVV10": [4.5, 6.1, 7.1], "optB88-vdW": [4.3, 5.8, 6.9], "RPBE": [4.5, 6.0, 7.1], "range": [1.0, 0.9, 0.8], "range_without_RPBE": [1.0, 0.9, 0.8]}}, "backward": {"rev-vdW-DF2_zero_point_change_to_the_top_eV": -0.11, "rev-vdW-DF2_prefactor_over_the_top_at_300_°C_per_s": "1.1e+13", "log10_rate_constant_per_s": {"rev-vdW-DF2": [-6.0, -2.6, -0.2], "r²SCAN+rVV10": [-6.2, -2.8, -0.4], "optB88-vdW": [-8.2, -4.4, -1.8], "RPBE": [-7.7, -4.0, -1.4], "range": [2.2, 1.8, 1.6], "range_without_RPBE": [2.2, 1.8, 1.6]}}, "from_the_gas": {"about": "Of an ideal gas that is trapped at every collision, and then either leaves or takes this step, on 15 sites a nm².", "collisions_per_site_and_s_at_10_Pa": [4900.0, 4400.0, 4100.0], "log10_chance_per_collision": {"rev-vdW-DF2": [0.0, 0.0, 0.0], "r²SCAN+rVV10": [0.0, 0.0, 0.0], "optB88-vdW": [0.0, 0.0, 0.0], "RPBE": [-12.1, -12.0, -11.9], "range": [12.1, 12.0, 11.9], "range_without_RPBE": [0.0, 0.0, 0.0]}}}, "in_rev-vdW-DF2": {"apart": {"Mo(N(CH3)2)4*": "Mo to 6 B; N to 1 B (×2)", "Mo(CH3NCH2)(N(CH3)2)3*": "Mo to 6 B; C to 1 B; N to 1 B (×2)", "H*": "H to 1 B"}, "along_the_path": {"before": {"eV_against_the_top_on_the_structures_mesh": -0.87, "parting_C7–H10_Å": 1.1, "bonded": "Mo to 6 B; N to 1 B (×2)"}, "top": {"eV_against_the_top_on_the_structures_mesh": 0.0, "parting_C7–H10_Å": 1.38, "bonded": "Mo to 6 B; H to 1 B; N to 1 B (×2)"}, "after": {"eV_against_the_top_on_the_structures_mesh": -0.91, "parting_C7–H10_Å": 2.73, "bonded": "Mo to 6 B and 1 Mo; H to 1 B; N to 1 B (×2)"}}, "at_the_top": {"bonds_to_the_slab_Å": {"Mo1–B(l)": [2.25, 2.35, 2.37, 2.38, 2.39, 2.41], "H10–B(l)": [1.5], "N15–B(l)": [1.53], "N24–B(l)": [1.55]}, "own_bonds_Å": {"Mo1–N6": 2.21, "C2–N6": 1.47, "N6–C7": 1.36, "C7–H10": 1.38, "Mo1–N15": 2.24, "C11–N15": 1.47, "N15–C16": 1.48, "Mo1–N24": 2.29, "C20–N24": 1.47, "N24–C25": 1.48, "Mo1–N33": 2.05, "C29–N33": 1.46, "N33–C34": 1.45}, "bader_charge_e": -0.18, "bader_charges_e": {"Mo1": 1.59, "C2": 0.33, "N6": -1.06, "C7": 0.41, "C11": 0.31, "N15": -1.3, "C16": 0.31, "C20": 0.32, "N24": -1.29, "C25": 0.29, "C29": 0.32, "N33": -1.02, "C34": 0.34}, "work_function_eV": {"the_layer_alone": 5.47, "with_it": 3.97}, "wavenumbers_cm-1": "966i 86 94 108 112 130 147 159 171 179 189 206 220 222 230 238 252 262 271 293 298 302 313 317 324 336 346 354 367 367 383 399 407 468 495 535 546 555 567 661 907 910 921 931 984 998 1005 1016 1044 1056 1064 1070 1072 1087 1112 1119 1121 1126 1132 1135 1195 1203 1208 1222 1285 1367 1375 1378 1380 1385 1396 1402 1407 1412 1415 1417 1422 1426 1429 1432 1436 1441 1446 1452 1456 1459 1463 1465 2847 2857 2887 2888 2891 2897 2905 2908 2929 2950 2964 2975 2988 2995 2995 3031 3036 3036 3064 3077 3082 3087 3090", "structure_Å": "Mo1 0.00 0.00 3.20; C2 1.99 0.15 5.80; H3 2.03 1.19 6.16; H4 1.12 -0.34 6.26; H5 2.89 -0.36 6.17; N6 1.90 0.04 4.34; C7 3.12 0.04 3.73; H8 3.29 -0.74 2.97; H9 3.99 0.22 4.37; H10 3.23 0.98 2.73; C11 1.21 -2.82 4.11; H12 1.26 -2.65 5.20; H13 1.20 -3.90 3.91; H14 2.10 -2.39 3.63; N15 -0.02 -2.21 3.58; C16 -1.16 -2.85 4.26; H17 -1.06 -3.94 4.17; H18 -2.11 -2.55 3.81; H19 -1.15 -2.57 5.33; C20 1.23 2.86 4.02; H21 1.18 2.61 5.09; H22 2.17 2.50 3.59; H23 1.20 3.96 3.94; N24 0.06 2.28 3.33; C25 -1.15 2.98 3.84; H26 -2.05 2.41 3.62; H27 -1.06 3.12 4.92; H28 -1.23 3.98 3.37; C29 -2.68 -0.24 4.71; H30 -2.93 -0.70 3.75; H31 -2.92 -0.96 5.53; H32 -3.36 0.63 4.85; N33 -1.30 0.21 4.77; C34 -1.11 0.89 6.04; H35 -1.94 1.58 6.26; H36 -0.17 1.45 6.08; H37 -1.09 0.15 6.87; B(l) -0.13 -1.95 2.08; B(l) -1.52 -0.88 1.59; B(l) 1.31 -1.07 1.49; B(l) 1.42 0.73 1.44; B(l) -1.40 0.87 1.53; B(l) 0.10 1.95 1.81; B(l) 3.07 1.44 1.31"}}, "notes": ["Some of the clean face's values are from a cell of another width."], "run_times": ["a search for a fragment's layers with the learned potential PET-MAD (142 atoms): 2,885 s on 16 vCPUs (AMD EPYC).", "anneals by molecular dynamics, and relaxations with a learned potential, and not DFT (142 atoms): 61 s on one shared H100.", "relaxations with a learned potential, and not DFT (142 atoms): 2 s on one shared H100.", "rev-vdW-DF2 relaxation of a slab in our DFT code, 5 runs (142 atoms): 243 to 768 s each on 16 vCPUs (AMD EPYC, Intel Xeon).", "rev-vdW-DF2 single point on a slab in our DFT code, with a search for lower electronic states, 2 runs (142 atoms): 99 to 507 s each on 16 vCPUs (AMD EPYC).", "a search for a fragment's poses with the learned potential PET-MAD (179 atoms): 3,565 s on 16 vCPUs (AMD EPYC).", "a search for a step's saddles with the learned potential PET-MAD (179 atoms): 1,428 s on 16 vCPUs (AMD EPYC).", "rev-vdW-DF2 search for a saddle and its ends in our DFT code, with the learned potential PET-MAD choosing the steps (179 atoms): 9,093 s on 16 vCPUs (Intel Xeon).", "a run of our DFT code that needed more memory, 2 runs (142 to 179 atoms): 261 to 368 s each on 16 vCPUs (AMD EPYC).", "rev-vdW-DF2 single point on a slab in our DFT code, with a search for lower electronic states, 2 runs (142 to 179 atoms): 381 to 698 s each on 32 vCPUs (AMD EPYC, Intel Xeon).", "r²SCAN+rVV10 single point on a slab in our DFT code, with a search for lower electronic states, 2 runs (142 to 179 atoms): 422 to 775 s each on 16 vCPUs (AMD EPYC, Intel Xeon).", "optB88-vdW single point on a slab in our DFT code, with a search for lower electronic states, 2 runs (142 to 179 atoms): 165 to 166 s each on 16 vCPUs (AMD EPYC).", "RPBE single point on a slab in our DFT code, with a search for lower electronic states, 2 runs (142 to 179 atoms): 135 to 144 s each on 16 vCPUs (AMD EPYC).", "rev-vdW-DF2 force constants of an adsorbate by finite differences in our DFT code, 7 runs (179 atoms): 2,135 to 5,314 s each on 16 vCPUs (Intel Xeon)."]}